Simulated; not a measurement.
{"formula": "Rb8Sb2S", "space_group": "Immm", "property": "orbital make-up of the electronic states", "method": {"name": "r²SCAN+rVV10, with Löwdin's projections of the states", "program": "our DFT code", "known_error": "In our tests on 61 crystals, our DFT code and VASP agreed within 0.05 eV on a centre and 1 point on a share nine times in ten, but another choice of orbitals often changes a share by 10 to 60% of itself, and typically moves a centre by 0.1 eV, or by 0.3 for an early metal's d and 0.7 for a metal's p."}, "notes": ["Our DFT code projects the states on free atoms' orbitals, made orthogonal by Löwdin's method, and our own script averages over energy, so counts and shares are approximate.", "A shell's centre is the mean energy of the middle 80% of its filled states, over all its element's atoms, and its marks are the means around their 10% and 90% points. Its count includes its share of the bonds, so a formally empty shell has one too.", "Energies are from the valence-band top, and states are counted down to −17 eV. A shell may have gaps between its marks, so its centre is a mean and needn't be a level. Weight in a distant band can pull a mark far out, and the centre too.", "The shares of the highest filled and the lowest empty state are means over any states that are degenerate with them. Those within 0.3 eV can differ, since a flatter band nearby can outweigh that state.", "These states are calculated without spin–orbit coupling, which would split Rb 4p and Sb 5p.", "The remaining notes are on the crystal's structure and ground state.", "Without spin–orbit coupling, a narrow gap in r²SCAN+rVV10 of a compound of Sb, Te, Hg or Tl can be too wide as well as too narrow."], "caution": "Some of these results are doubtful; see the notes after them.", "values": {"filled_shells": {"Rb 4p": {"electrons_per_atom": 6.0, "centre_eV": -12.37, "lower_mark_eV": -12.8, "upper_mark_eV": -12.0}, "Sb 5s": {"electrons_per_atom": 1.8, "centre_eV": -7.23, "lower_mark_eV": -7.3, "upper_mark_eV": -7.2}, "Sb 5p": {"electrons_per_atom": 4.8, "centre_eV": -0.37, "lower_mark_eV": -0.8, "upper_mark_eV": -0.1}, "S 3p": {"electrons_per_atom": 5.4, "centre_eV": -1.91, "lower_mark_eV": -2.1, "upper_mark_eV": -1.7}}, "shares_within_0.3_eV_of_the_valence_band_top_percent": {"Sb 5p": 89, "the rest": 11}, "shares_within_0.3_eV_of_the_conduction_band_bottom_percent": {"Sb 5s": 13, "Sb 5p": 11, "S 3p": 1, "the rest": 75}, "shares_of_the_highest_filled_state_percent": {"Sb 5p": 94, "the rest": 6}, "shares_of_the_lowest_empty_state_percent": {"Sb 5s": 16, "Sb 5p": 3, "the rest": 81}}, "structure": {"cell": {"a": 6.112, "b": 8.105, "c": 18.566}, "sites": [["Rb", "4g", 0, 0.2503, 0], ["Rb", "4i", 0, 0, 0.2019], ["Rb", "8l", 0, 0.2505, 0.3612], ["Sb", "4j", 0.5, 0, 0.325], ["S", "2b", 0, 0.5, 0.5]], "relaxed_in": "r²SCAN+rVV10", "starting_structure": "a calculated one from the Alexandria database"}, "ground_state": {"method": "r²SCAN+rVV10", "program": "our DFT code", "energy_above_hull_meV_per_atom": 20, "magnetic_order": "none"}, "notes_on_the_results": {"notes": ["The highest energy at which Rb 4p holds most of the states is −11.91 eV, and the next band begins 0.70 eV above that.", "The rest of the states lies in shells that aren't named, such as most elements' outer s, or in no orbital, as between the atoms. At the conduction-band bottom it is so large that the named shells are a poor description. Most metals' empty p shells aren't projected on, so their neighbours' counts and shares take in part of that weight.", "The remaining notes are on the crystal's structure and ground state.", "The crystal's relaxation began in space group C2/m with 11 atoms in the primitive cell, and ended within 0.03 Å of the higher symmetry of space group Immm."]}, "run_times": {"this_property": ["Our DFT code, r²SCAN+rVV10 single point with density of states (11 atoms, 100 k-points, 800-point k-mesh for the density of states): 68 s on 16 vCPUs (Intel Xeon)."]}}